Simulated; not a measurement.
{"formula": "FeIn2PuO8", "space_group": "Cmmm", "property": "lattice thermal conductivity", "of": {"temperature_K": 300}, "method": {"name": "the phonons' Boltzmann equation with three-phonon, four-phonon and isotope scattering but none by spins, and wave-like tunnelling between branches, on forces from r²SCAN+U", "program": "The DFT code, phono3py 4.13 and FourPhonon 1.3, with our own scripts for the force constants"}, "notes": ["The crystal is taken as perfectly ordered, and any mixing of its elements on one kind of site, as in a solid solution, would usually lower the conductivity, and greatly if their masses differ widely.", "The conductivity is a mean over directions, for the perfect lattice as it is at 0 K, whether or not that survives to this temperature.", "The force constants were fitted to the forces in 58 randomly displaced supercells, with Born charges found by perturbation theory with PBEsol+U, on the crystal as relaxed in that, with a U of 3.5 eV on Fe and 4 eV on Pu.", "The strongest bonds set the cubic forces' share, which says little of a loosely held atom.", "The carriers' medians are weighted by the heat that each mode carries, and that of the free path needn't be the product of the other two. These medians follow whichever modes still carry the heat, so more scattering can raise them.", "The carriers' speed along a direction is only its part that way, and the figures that name no direction are of the mean.", "Branches are counted from the lowest at each wavevector.", "The phonons' mesh has 686 wavevectors, and a listed mode's share of the heat is that of all its equivalent wavevectors together. The modes nearest Γ also stand for the longer waves that the mesh misses, so their shares, and those of the lowest frequencies, depend on the mesh.", "Tunnelling between branches is in the conductivity, and is left out of the shares of the heat and of the medians.", "An element's sites are numbered in the order in which the structure lists them.", "The heat capacity and the diffusivity too are the vibrations' alone.", "Pu is taken as one isotope, and the defects that radioactive decay leaves in a real crystal, which lower its conductivity, are left out.", "Wavevectors q are in the reciprocal axes of the conventional cell.", "The vibrations are calculated without spin–orbit coupling, which can shift them with such heavy atoms.", "We haven't tested the vibrations of any compound of Np, Pu, Am or Cm against measurement.", "The remaining notes are on the crystal's structure and ground state.", "A partly filled 5f shell has several states in r²SCAN, and a calculation can end in one that is up to 0.1 eV per atom above the lowest, with another gap and another ranking of the magnetic orders.", "r²SCAN puts the filled 5f levels of plutonium too high and the empty ones too low, so the real gap may be much wider than r²SCAN's, as it was by 1.5 to 2 eV in our tests of three dioxides.", "r²SCAN+U can choose the wrong magnetic order, or give one to a crystal that really has none."], "caution": "Some of these results are doubtful; see the notes after them.", "structure": {"cell": {"a": 6.705, "b": 7.013, "c": 6.453}, "sites": [["Fe", "2a", 0, 0, 0], ["In", "4l", 0, 0.5, 0.2381], ["Pu", "2d", 0, 0, 0.5], ["O", "4g", 0.2866, 0, 0], ["O", "4h", 0.3011, 0, 0.5], ["O", "8n", 0, 0.1826, 0.2618]], "relaxed_in": "r²SCAN+U (U = 2.5 eV on Fe)", "starting_structure": "a calculated one from the Alexandria database"}, "values": {"conductivity_W_per_m_K": 6.4, "conductivity_by_axis_W_per_m_K": {"a": 8.8, "b": 4.0, "c": 6.4}, "isotopically_pure_conductivity_W_per_m_K": 6.4, "conductivity_in_100_nm_grains_W_per_m_K": 4.4, "conductivity_by_axis_within_one_100_nm_grain_W_per_m_K": {"a": 5.5, "b": 3.0, "c": 4.6}, "frequency_below_which_heat_is_carried_in_100_nm_grains_cm-1": {"50%": 78, "90%": 259}, "percent_of_heat_by_the_lowest_three_branches_in_100_nm_grains": 66, "lattice_thermal_diffusivity_mm2_per_s": 2.5, "isochoric_heat_capacity_MJ_per_m3_K": 2.61, "heat_carriers": {"median_free_path_nm": 33, "median_speed_km_per_s": 2.9, "median_lifetime_ps": 10, "percent_of_heat_capacity_that_carries_half_the_heat": 0.96}, "heat_carriers_along_the_best_direction": {"median_speed_km_per_s": 3.1, "median_lifetime_ps": 13, "percent_of_heat_capacity_that_carries_half_the_heat": 0.25}, "heat_carriers_along_the_worst_direction": {"median_speed_km_per_s": 1.8, "median_lifetime_ps": 5.8, "percent_of_heat_capacity_that_carries_half_the_heat": 0.69}, "frequency_below_which_heat_is_carried_cm-1": {"50%": 63, "90%": 206}, "percent_of_heat_by_frequency_cm-1": {"0 to 50": 34, "50 to 100": 43, "100 to 150": 8, "150 to 200": 4, "200 to 250": 4, "250 to 300": 1, "300 to 350": 1, "over 350": 4}, "percent_of_heat_by_branch": {"1": 30, "2": 29, "3": 17, "4": 2, "5": 1, "6": 2, "7 to 36": 19}, "modes_that_carry_the_most_heat": [{"branch": 3, "at": "q = (1/7, 1/7, 0)", "equivalent_wavevectors": 4, "frequency_cm-1": 52, "speed_km_per_s": 6.4, "lifetime_ps": 23, "percent_of_heat": 3.9}, {"branch": 3, "at": "q = (1/7, 0, 0)", "equivalent_wavevectors": 2, "frequency_cm-1": 50, "speed_km_per_s": 6.8, "lifetime_ps": 34, "percent_of_heat": 3.8}, {"branch": 2, "at": "q = (1/7, 0, 0)", "equivalent_wavevectors": 2, "frequency_cm-1": 25, "speed_km_per_s": 3.4, "lifetime_ps": 130, "percent_of_heat": 3.7}, {"branch": 1, "at": "q = (0, 1/7, 1/7)", "equivalent_wavevectors": 4, "frequency_cm-1": 28, "speed_km_per_s": 3.1, "lifetime_ps": 86, "percent_of_heat": 3.6}, {"branch": 2, "at": "q = (0, 0, 1/7)", "equivalent_wavevectors": 2, "frequency_cm-1": 25, "speed_km_per_s": 3.4, "lifetime_ps": 100, "percent_of_heat": 3.0}, {"branch": 1, "at": "q = (0, 1/7, 0)", "equivalent_wavevectors": 2, "frequency_cm-1": 12, "speed_km_per_s": 1.8, "lifetime_ps": 270, "percent_of_heat": 2.1}, {"branch": 1, "at": "q = (1/7, 0, 0)", "equivalent_wavevectors": 2, "frequency_cm-1": 13, "speed_km_per_s": 1.9, "lifetime_ps": 200, "percent_of_heat": 1.7}, {"branch": 2, "at": "q = (1/7, 2/7, 0)", "equivalent_wavevectors": 4, "frequency_cm-1": 54, "speed_km_per_s": 5.8, "lifetime_ps": 15, "percent_of_heat": 1.7}], "heat_capacity_weighted_anharmonic_linewidth_percent_of_frequency": 5.4, "cubic_forces_at_classical_thermal_displacements_percent_of_harmonic": 14, "four_phonon_percent_of_heat_carrying_phonons_scattering": 13, "tunnelling_percent_of_conductivity": 8}, "ground_state": {"method": "r²SCAN+U", "program": "dft", "energy_above_hull_meV_per_atom": 79, "magnetic_order": "antiferromagnetic"}, "notes_on_the_results": {"notes": ["The forces are those of the antiferromagnetic state that was calculated, at 0 K. Its spins then have less symmetry than the crystal, so the fit averages the force constants over their domains, and misses the harmonic forces by 1.6%. Heat that the spins carry is left out, and so is their scattering of phonons. That scattering would lower the lattice's part, above all where the spins are disordered. In our test at 300 K, MnF₂, MnO and MnTe, and NiO and Fe₂O₃ with a U, came out at 0.7 to 1.4 times their measured conductivities, but Cr₂O₃ at 3.4 times.", "The conductivity would be 18% higher without four-phonon scattering, and unchanged in the relaxation-time approximation.", "Our own correction for the longest sound waves, which phono3py's mesh samples poorly, gives 12% of the conductivity.", "The grains' walls are taken to scatter every phonon. The conductivity in grains includes 0.50 W/(m K) of tunnelling, which was calculated again with the walls' scattering added to the modes' widths. The values by axis within one grain include tunnelling.", "Tunnelling isn't calculated again for the mean values without four-phonon scattering and with one isotope of each element, but is held at 0.50 W/(m K).", "By the fitted force constants, the lowest optical mode at Γ is 91 cm⁻¹, with 100% of its kinetic energy on O (45% on O3 and 40% on O2); and the lowest mode of the waves that double the cell, at q = (0, 0, 1/2), is 54 cm⁻¹, moving the atoms mostly along b, with 49% of its kinetic energy on Pu, 39% on In and 12% on O. A mode can be low because its atoms are heavy, so these shares needn't show which atom is held most loosely. But a separate calculation by frozen waves gave 33 cm⁻¹ for the lowest mode of the waves that double the cell. So at least one of the two calculations is off there, and the conductivity may be too.", "At 300 K its phonons are strongly damped. Heat then also shifts their frequencies, which is left out, and can change the value by a third or more.", "A separate calculation of its harmonic spectrum, by frozen waves, found no imaginary mode at its own wavevectors.", "The remaining notes are on the crystal's structure and ground state.", "The ground state's moments on plutonium are the spins alone, without the orbital moments that spin–orbit coupling brings. The real moments on plutonium, and their order, may be quite different, or they may vanish."], "on_the_method": {"known_error": "In our test of r²SCAN near 300 K on 7 crystals with such strongly damped phonons, it was typically a factor of 1.4 from the measured value, and mostly too low. None of those was a metal or a magnet, or held hydrogen."}}, "run_times": {"this_property": ["Drawing of randomly displaced supercells: 2 s on 4 vCPUs (AMD EPYC).", "r²SCAN+U single point, 62 runs (spin-polarised): from 1.9 min (72 atoms, 2×2×2 k-mesh) to 29 min (120 atoms, 12 k-points) on 16 vCPUs, summing to 7.7 h.", "PBEsol+U single point, 9 runs (24 atoms, spin-polarised): from 8 s (16 k-points, light settings) to 36 s (30 k-points) on 4 vCPUs, summing to 3.5 min.", "PBEsol+U single point, 2 runs (24 atoms, spin-polarised): 18 s (140 k-points) and 36 s (128 k-points) on 16 vCPUs.", "PBEsol+U search for the lowest filling of the orbitals, 2 runs (24 atoms, 12 k-points, spin-polarised, light settings): 21 s to 2.3 min each on 4 vCPUs (Intel Xeon).", "PBEsol+U relaxation, with its SCF unconverged (24 atoms, 72 k-points, spin-polarised, 3 steps): 2.2 min on 16 vCPUs (AMD EPYC).", "PBEsol+U relaxation (24 atoms, 72 k-points, spin-polarised, 11 steps): 10 min on 16 vCPUs (AMD EPYC).", "PBEsol+U single point with band energies, 2 runs (24 atoms, 140 k-points, spin-polarised): 14 s (bands at 10 k-points) and 96 s (bands at 121 k-points) on 16 vCPUs.", "PBEsol+U DFPT permittivity and Born charges with their ground state (24 atoms, 140 k-points, 840-point k-mesh for the field's response in a reduced basis, spin-polarised): 21 min on 32 vCPUs (Intel Xeon).", "phono3py and FourPhonon, phonon Boltzmann transport with three-phonon scattering and randomly sampled four-phonon processes, after a fit of force constants to given forces (12 atoms, 686 three-phonon q-points): 3.5 min on 16 vCPUs (AMD EPYC).", "Together these used 140 vCPU-hours."]}}